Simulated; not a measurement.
{"material": "amorphous SiO₂/largely crystalline HfO₂ with an oxide layer of 50% Ra and 50% Yb", "family": "dipole layers between amorphous silica and largely crystalline hafnia", "design": {"dopant": "Yb", "codopant": "Ra", "share": 50}, "added_cations_1e14_per_cm2": {"Ra": 3.63, "Yb": 3.63}, "method": "Learned potentials made this structure. NEP89 quenched the two films, and PET-MAD relaxed them, and then, with every mass set to 25 u, melted the middle of the stack at 5000 K, held it at 3200 K for 4.5 ps, cooled it to 1400 K in 9 ps and then to 100 K, and relaxed it. r²SCAN in VASP at 420 eV (PAW, Γ point, dipole correction) then relaxed it for up to 12 steps, towards 0.12 eV/Å. Atoms tagged 0 stayed where the potentials put them, and those tagged 2 moved as one body. A threshold shift is the vacuum step of a blank, which is the same stack with a layer of HfO₂, less this stack's. The learned potential is poor for open 4f shells, so it melted Lu in place of Yb, and only the DFT relaxation tells the two apart. There Yb is trivalent, with its 4f electrons held in the core, so their levels are left out of the gap. Our DFT code has no PAW file of Eu, Gd or Yb with 4f in the core, so VASP calculated these cells. The undoped ones are our DFT code's.", "check_against_measurements": "This method missed its check: for six elements, differences between mean shifts were 0.32 V off, where 0.25 was allowed and predicting no change gives 0.44. That supports a large change's direction, and not its size. The other quantities are unchecked. No measured shift was compared for Ra. No measured shift was compared for Yb.", "limits": "There is no silicon channel, gate metal or fixed charge, and the layer was put at the interface by hand. The potentials have no explicit long-range electrostatics. PET-MAD's energies favour large dipoles more than r²SCAN's do, so it probably exaggerates differences between layers. The slab's free faces can set its gap. The melt's height is fixed by an assumed volume for each oxide, which the added thickness mostly repeats.", "note": "This is one small glass. Its step scatters from glass to glass by 0.6 to 1.2 V, depending on the layer, so only the mean of many is a prediction. A state's shares are of its weight inside VASP's PAW spheres, and another division would give other shares.", "zero_of_the_shifts": "The blank only adds HfO₂ to HfO₂, which should shift nothing, yet its vacuum step lies 0.26 ± 0.05 V from that of the stack with no layer, for an unknown cause. So the zero of these shifts is unsure by about that much, and those from the blank were mostly more negative than the measured ones.", "threshold_shift_of_all_cells_V": {"mean": -0.791, "standard_error": 0.085, "cells": 128, "mean_from_the_stack_with_no_layer": -0.526}, "r2SCAN": {"vacuum_step_hafnia_less_silica_eV": -1.653, "slab_gap_eV": 4.152, "highest_filled_state_shares": {"O": 0.98, "Si": 0.01, "Hf": 0.0, "Yb": 0.02, "Ra": 0.0}, "lowest_empty_state_shares": {"O": 0.15, "Si": 0.0, "Hf": 0.84, "Yb": 0.0, "Ra": 0.0}, "threshold_shift_V": 0.008, "largest_force_left_eV_per_angstrom": 0.492, "dopants": {"Ra": {"effective_coordination_number": 6.4, "oxygen_bond_angstrom": 2.866, "share_of_its_oxygens_on_Si": 0.22, "share_of_its_oxygens_on_Hf": 0.78}, "Yb": {"effective_coordination_number": 5.02, "oxygen_bond_angstrom": 2.171, "share_of_its_oxygens_on_Si": 0.39, "share_of_its_oxygens_on_Hf": 0.61}}, "Si_O_Si_bridges": 46, "oxygens_on_one_Si": 5, "O_O_bonds": 0}, "structure_from_the_learned_potentials": {"cell_angstrom": [10.5, 10.5, 29.0], "elements": "O Si Si O O Si Si O O Si O O Si O O O O O Si O O O O O O O O O Si O O Si O O O Si Si O O O Si O O O Si O O Si O O Si Si Si O Si O O O O Si O O Si Si Si O Si Si O O O O O O Hf O Hf Hf O O O O Hf Hf O Hf O O O O O O Hf Hf O O Hf Hf O O Hf O O Hf Hf O O O O Hf Hf O O Hf O O Hf O O O O O Hf O O Hf O Hf O Hf O O O O Hf O O O Hf O O O O Hf O O Yb O O O Ra O Ra Yb O Yb Ra O O Yb O Ra", "tags": "011101000001011010001111010101010000000011110111101000111001010111011001112211222121221112221211221122122221111211211122121212111222221211221121111111111111111111", "positions_angstrom": [[0.079, 10.281, 7.424], [6.39, 1.984, 12.798], [7.013, 5.602, 10.602], [1.095, 3.623, 9.584], [1.404, 2.57, 7.22], [7.221, 3.212, 8.838], [5.028, 10.358, 6.788], [2.867, 2.865, 5.11], [10.083, 4.404, 7.444], [9.795, 4.608, 5.832], [2.537, 8.238, 8.192], [8.775, 3.343, 9.397], [1.362, 2.436, 5.599], [9.008, 8.573, 11.287], [4.374, 10.37, 10.962], [9.0, 10.304, 5.265], [7.683, 6.864, 9.783], [5.268, 10.115, 8.367], [1.043, 3.939, 8.02], [8.203, 4.44, 5.481], [8.691, 9.075, 8.721], [5.655, 6.223, 11.314], [9.906, 2.822, 11.57], [0.7, 9.016, 9.937], [4.459, 1.349, 6.485], [0.272, 10.111, 12.522], [0.972, 0.906, 5.208], [4.481, 8.035, 9.887], [0.024, 10.211, 5.787], [0.909, 4.935, 11.884], [4.045, 9.175, 6.255], [4.414, 0.692, 12.36], [6.815, 3.069, 7.264], [0.403, 8.743, 5.265], [2.076, 5.134, 7.625], [9.358, 0.05, 8.476], [3.682, 5.298, 7.847], [0.218, 3.483, 5.072], [10.279, 6.094, 5.382], [7.656, 1.917, 5.145], [4.271, 6.581, 10.561], [0.734, 7.576, 12.218], [7.915, 5.148, 11.822], [1.957, 2.508, 11.871], [0.621, 7.326, 6.005], [3.93, 5.484, 9.431], [4.947, 2.227, 12.056], [5.17, 9.495, 9.862], [6.683, 9.239, 10.466], [2.228, 7.192, 5.795], [0.116, 8.939, 11.477], [4.264, 2.882, 5.956], [7.805, 0.562, 6.01], [8.265, 0.832, 7.555], [8.596, 2.094, 10.507], [7.004, 1.886, 9.762], [6.526, 4.557, 9.46], [6.435, 10.212, 6.006], [4.238, 3.925, 7.213], [1.477, 6.358, 11.412], [4.31, 6.599, 7.094], [1.168, 6.544, 9.835], [3.308, 7.849, 6.804], [0.899, 3.435, 11.166], [1.119, 7.84, 8.855], [9.48, 0.807, 9.904], [7.058, 3.302, 5.693], [8.009, 8.411, 9.99], [3.069, 6.562, 11.657], [5.545, 3.432, 5.077], [0.199, 7.421, 7.59], [7.842, 1.868, 12.045], [9.055, 5.057, 17.662], [6.97, 4.118, 19.768], [4.186, 3.688, 22.402], [0.304, 3.691, 23.877], [6.52, 8.7, 20.03], [4.748, 7.036, 16.541], [5.602, 5.443, 21.92], [3.072, 5.438, 22.114], [2.746, 0.187, 23.925], [4.1, 5.936, 15.121], [6.85, 1.937, 23.503], [8.586, 5.385, 19.533], [8.324, 5.439, 22.115], [6.851, 8.937, 23.503], [3.166, 0.283, 17.898], [3.178, 8.021, 17.131], [9.121, 2.555, 15.235], [7.996, 7.187, 23.927], [5.555, 3.691, 23.875], [5.599, 1.941, 21.917], [3.717, 1.891, 19.228], [1.601, 8.936, 23.504], [1.316, 5.337, 16.637], [9.676, 3.765, 20.237], [1.601, 5.437, 23.505], [4.188, 7.189, 22.404], [9.714, 0.246, 20.399], [9.415, 5.222, 14.65], [1.601, 1.938, 23.503], [0.305, 0.191, 23.876], [5.062, 5.568, 17.826], [9.438, 3.688, 22.403], [9.437, 7.19, 22.403], [0.304, 7.193, 23.879], [0.35, 1.942, 21.919], [1.489, 2.989, 15.044], [1.568, 8.429, 19.262], [7.3, 9.257, 16.998], [5.381, 5.425, 19.795], [3.073, 8.937, 22.115], [0.024, 0.045, 18.058], [10.196, 4.209, 16.129], [7.996, 0.187, 23.925], [4.123, 3.814, 20.213], [9.414, 0.884, 16.411], [7.017, 6.705, 19.841], [2.746, 7.185, 23.927], [3.072, 1.94, 22.114], [8.406, 1.888, 18.594], [8.323, 8.939, 22.115], [3.413, 9.1, 18.901], [2.747, 3.687, 23.928], [4.342, 7.256, 20.194], [9.436, 0.189, 22.402], [4.0, 0.111, 20.27], [7.031, 1.933, 20.007], [6.993, 0.044, 20.388], [4.186, 0.189, 22.402], [5.554, 0.192, 23.875], [0.352, 5.443, 21.92], [8.323, 1.939, 22.113], [5.554, 7.192, 23.878], [10.194, 9.034, 19.538], [0.351, 8.942, 21.919], [8.248, 8.828, 18.725], [5.545, 8.873, 18.296], [6.851, 5.437, 23.504], [5.601, 8.941, 21.92], [6.312, 8.023, 15.773], [9.693, 7.044, 20.173], [7.997, 3.687, 23.927], [10.315, 1.923, 19.424], [5.628, 1.91, 18.687], [0.647, 0.406, 15.403], [2.907, 4.331, 15.763], [1.756, 2.325, 19.262], [6.682, 3.086, 13.917], [8.986, 9.236, 15.905], [1.674, 5.483, 19.484], [5.917, 0.394, 13.176], [7.305, 8.555, 13.415], [1.843, 1.542, 16.827], [0.021, 2.512, 17.386], [8.67, 3.83, 13.247], [6.549, 3.196, 16.581], [7.321, 0.615, 16.452], [3.499, 2.936, 17.212], [1.313, 1.277, 13.421], [3.217, 0.403, 13.358], [0.89, 8.113, 15.368]]}, "structure_after_r2SCAN": {"cell_angstrom": [10.5, 10.5, 29.0], "elements": "O Si Si O O Si Si O O Si O O Si O O O O O Si O O O O O O O O O Si O O Si O O O Si Si O O O Si O O O Si O O Si O O Si Si Si O Si O O O O Si O O Si Si Si O Si Si O O O O O O Hf O Hf Hf O O O O Hf Hf O Hf O O O O O O Hf Hf O O Hf Hf O O Hf O O Hf Hf O O O O Hf Hf O O Hf O O Hf O O O O O Hf O O Hf O Hf O Hf O O O O Hf O O O Hf O O O O Hf O O Yb O O O Ra O Ra Yb O Yb Ra O O Yb O Ra", "tags": "011101000001011010001111010101010000000011110111101000111001010111011001112211222121221112221211221122122221111211211122121212111222221211221121111111111111111111", "positions_angstrom": [[0.079, 10.281, 7.424], [6.527, 1.841, 12.827], [7.062, 5.535, 10.64], [1.136, 3.608, 9.573], [1.404, 2.57, 7.22], [7.24, 3.193, 8.834], [5.028, 10.358, 6.788], [2.867, 2.865, 5.11], [10.083, 4.404, 7.444], [9.795, 4.608, 5.832], [2.537, 8.238, 8.192], [8.797, 3.334, 9.366], [1.362, 2.436, 5.599], [9.012, 8.594, 11.341], [4.412, 10.34, 10.951], [9.0, 10.304, 5.265], [7.765, 6.828, 9.897], [5.268, 10.115, 8.367], [1.043, 3.939, 8.02], [8.203, 4.44, 5.481], [8.704, 9.063, 8.726], [5.675, 6.185, 11.307], [9.954, 2.831, 11.505], [0.684, 8.987, 9.931], [4.459, 1.349, 6.485], [0.374, 10.138, 12.439], [0.972, 0.906, 5.208], [4.526, 8.002, 9.852], [0.024, 10.211, 5.787], [0.995, 4.911, 11.866], [4.045, 9.175, 6.255], [4.52, 0.635, 12.365], [6.815, 3.069, 7.264], [0.403, 8.743, 5.265], [2.076, 5.134, 7.625], [9.358, 0.05, 8.476], [3.682, 5.298, 7.847], [0.218, 3.483, 5.072], [10.279, 6.094, 5.382], [7.656, 1.917, 5.145], [4.299, 6.557, 10.53], [0.756, 7.551, 12.201], [7.892, 5.041, 11.906], [2.004, 2.47, 11.868], [0.621, 7.326, 6.005], [3.951, 5.449, 9.426], [5.075, 2.174, 12.127], [5.2, 9.475, 9.847], [6.702, 9.196, 10.441], [2.228, 7.192, 5.795], [0.129, 8.926, 11.486], [4.264, 2.882, 5.956], [7.805, 0.562, 6.01], [8.265, 0.832, 7.555], [8.649, 2.084, 10.485], [7.032, 1.869, 9.755], [6.559, 4.545, 9.462], [6.435, 10.212, 6.006], [4.238, 3.925, 7.213], [1.507, 6.348, 11.384], [4.31, 6.599, 7.094], [1.194, 6.522, 9.811], [3.308, 7.849, 6.804], [0.966, 3.41, 11.156], [1.12, 7.831, 8.853], [9.525, 0.807, 9.882], [7.058, 3.302, 5.693], [8.059, 8.403, 10.018], [3.104, 6.591, 11.63], [5.545, 3.432, 5.077], [0.199, 7.421, 7.59], [7.937, 1.807, 12.007], [9.512, 4.609, 17.573], [7.349, 3.664, 19.525], [4.588, 3.218, 22.236], [0.706, 3.221, 23.71], [6.962, 8.261, 19.859], [5.186, 6.727, 16.483], [6.004, 4.973, 21.753], [3.474, 4.968, 21.948], [3.148, -0.284, 23.759], [4.513, 5.734, 15.003], [7.252, 1.467, 23.336], [8.992, 4.922, 19.412], [8.725, 4.968, 21.948], [7.253, 8.466, 23.336], [3.552, -0.12, 17.797], [3.597, 7.705, 16.974], [9.637, 2.17, 14.967], [8.397, 6.716, 23.76], [5.957, 3.221, 23.708], [6.001, 1.471, 21.751], [4.126, 1.463, 19.105], [2.003, 8.465, 23.338], [1.789, 4.971, 16.588], [10.019, 3.271, 20.111], [2.003, 4.967, 23.339], [4.59, 6.718, 22.237], [10.14, -0.218, 20.27], [9.852, 4.884, 14.609], [2.003, 1.467, 23.336], [0.707, -0.28, 23.71], [5.341, 5.134, 17.669], [9.84, 3.218, 22.236], [9.839, 6.719, 22.236], [0.706, 6.722, 23.712], [0.752, 1.472, 21.753], [1.927, 2.757, 15.062], [1.962, 7.99, 19.09], [7.757, 8.892, 16.836], [5.772, 4.976, 19.629], [3.475, 8.467, 21.948], [0.469, -0.305, 17.963], [10.707, 3.817, 15.999], [8.398, -0.284, 23.759], [4.539, 3.358, 20.079], [9.83, 0.505, 16.274], [7.406, 6.246, 19.688], [3.148, 6.714, 23.761], [3.474, 1.469, 21.947], [8.806, 1.39, 18.472], [8.724, 8.468, 21.948], [3.799, 8.686, 18.75], [3.149, 3.217, 23.762], [4.698, 6.761, 20.053], [9.838, -0.282, 22.235], [4.393, -0.343, 20.138], [7.45, 1.461, 19.893], [7.437, -0.412, 20.32], [4.588, -0.282, 22.235], [5.956, -0.278, 23.709], [0.754, 4.972, 21.754], [8.725, 1.469, 21.946], [5.956, 6.721, 23.712], [10.598, 8.599, 19.374], [0.753, 8.471, 21.752], [8.647, 8.419, 18.61], [5.941, 8.401, 18.166], [7.253, 4.967, 23.338], [6.003, 8.471, 21.753], [6.757, 7.644, 15.653], [10.08, 6.609, 20.031], [8.399, 3.217, 23.761], [10.726, 1.448, 19.271], [6.034, 1.383, 18.612], [1.074, 0.078, 15.318], [3.441, 4.037, 15.763], [2.151, 1.909, 19.083], [6.879, 2.881, 13.994], [9.51, 8.885, 15.969], [2.098, 5.09, 19.371], [6.025, 0.25, 13.116], [6.98, 8.035, 13.156], [2.259, 1.174, 16.751], [0.374, 2.12, 17.25], [8.838, 3.64, 13.272], [7.001, 2.827, 16.652], [7.749, 0.235, 16.258], [3.961, 2.504, 17.144], [1.427, 1.171, 13.426], [3.337, 0.341, 13.372], [1.305, 7.749, 15.267]]}, "run_times": ["melt and quench of 2 cells with the learned potential PET-MAD, 64 runs (162 atoms): 2,057 to 6,083 s each on 4 vCPUs (AMD EPYC, Intel Xeon).", "r²SCAN relaxation in VASP, 128 runs (162 atoms): 1,213 to 7,098 s each on 16 vCPUs (AMD EPYC, Intel Xeon).", "HSE06 single point in VASP, 4 runs (162 atoms): 1,849 to 2,240 s each on 16 vCPUs (AMD EPYC, Intel Xeon)."]}